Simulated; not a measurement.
{"formula": "Pt9ZnIn2", "space_group": "P4/mmm", "property": "optical response and colour of a metal", "method": {"name": "r²SCAN", "program": "dft", "known_error": "In our tests on 21 metals, its reflectance near 633 nm missed the measured one by 4 percentage points in the median, but by 19 to 28 in copper, TiN and AuAl₂, and in an earlier test by 38 in VN."}, "notes": ["The spectrum is that of independent particles, without local fields or spin–orbit coupling. The free electrons' damping isn't calculated, but taken as 0.1 eV. The transitions between bands are smeared by 0.1 eV, and their lifetimes, which would smooth peaks and dips, are left out.", "A reflectance is a flat surface's at normal incidence, and the colour is that of its mirror reflection in daylight. They and ε are means over polarisations. The film is free-standing and has that mean ε, and the sunlight is AM1.5G. The sphere is far smaller than the wavelength, and a value for a range is a mean over photon energy.", "The lowest plasmon is taken as the first energy at which ε₁ rises through zero with an ε₂ under 2, or under 5 if that zero is sharp. The strongest peak of energy loss can lie far higher. Over 8 eV ε₁ often grazes zero, so the plasmon can be many eV wide, and another zero could have counted. Its energy hasn't been tested against measurement."], "values": {"unscreened_plasma_energy_of_free_electrons_eV": 4.98, "least_unscreened_plasma_energy_over_polarisations_eV": 4.46, "polarisation_of_plasmon_and_onset": "across c", "lowest_plasmon_eV": 23.03, "interband_onset_eV": null, "reflectance_percent": {"450 nm": 59, "550 nm": 70, "633 nm": 63, "650 nm": 62}, "permittivity_at_633_nm": {"ε1": 3.7, "ε2": 41}, "interband_ε2": {"0.5 eV": 31, "0.75 eV": 30, "1 eV": 30, "1.25 eV": 25, "1.5 eV": 26, "2 eV": 42, "3 eV": 14, "5 eV": 6.8}, "colour_CIELAB": {"L*": 86, "a*": -6, "b*": 7, "C*": 9}, "sunlight_absorbed_by_an_opaque_piece_percent": 36, "daylight_through_a_10_nm_film_percent": 13, "width_of_hyperbolic_range_eV": 0.0, "absorption_of_a_small_sphere_in_water_um2_per_um3": {"400 to 700 nm": 12, "700 to 1350 nm": 4.7}, "mean_interband_ε2_from_800_to_2500_nm": 28}, "structure": {"cell": {"a": 3.979, "c": 11.909}, "sites": [["Pt", "1a", 0, 0, 0], ["Pt", "2e", 0, 0.5, 0.5], ["Pt", "2g", 0, 0, 0.3295], ["Pt", "4i", 0, 0.5, 0.1581], ["Zn", "1c", 0.5, 0.5, 0], ["In", "2h", 0.5, 0.5, 0.3288]], "relaxed_in": "r²SCAN", "starting_structure": "a calculated one from the Alexandria database"}, "ground_state": {"method": "r²SCAN", "program": "dft", "energy_above_hull_meV_per_atom": 5, "magnetic_order": "none"}, "notes_on_the_results": {"notes": ["The free electrons' plasma energy is 4.98 eV (5.2 across c and 4.5 along c). The plasmon is given for light polarised across c, where the crystal conducts best. That polarisation's ε₁ first rises through zero at 1.32 eV, but with an ε₂ of 25 that is too damped to count as a plasmon. The lowest zero that is sharp, or has little loss, is the plasmon at 23.03 eV.", "Up to 8 eV, the mean ε₂ of the transitions between bands has a local peak of 42 at 2.0 eV. For light polarised across c, the ε₂ of the transitions between bands is already over 1 at 0.3 eV, the lowest energy that is looked at, so no onset is given. A clear window, in which it stays under 1 just above the plasmon, is looked for only where the plasmon lies under 5 eV.", "Between 0.5 and 5 eV, a small sphere of it in water absorbs with its most prominent peak at 4.60 eV, where its cross-section for each volume is 76 μm² per μm³ and ε is −1.5 + 5.8i. The sphere's plasmon needs ε₁ near −3.5 and a small ε₂."]}, "run_times": {"this_property": ["r²SCAN single point with independent-particle optics (12 atoms, 324 k-points, 162-point k-mesh for the optics, 204 bands, k·p interpolation between the k-points): 3.4 min on 4 vCPUs (Intel Xeon)."]}}